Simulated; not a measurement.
{"formula": "SrFeTi(PO4)3", "space_group": "R3c", "property": "electronic permittivity and Born charges", "method": {"name": "HSE06 perturbation theory, with the ions held, on the structure from r²SCAN+U (U = 2.5 eV on Fe and 1.4 eV on Ti), in its magnetic order", "program": "dft", "known_error": "In our tests of HSE06 on 15 magnetic insulators, beside four in which it gave no value or didn't finish, the electronic permittivity was typically 6% from the measured one, and no crystal's mean error was much over 10%, except in two compounds of Eu, whose values were 20 and 51% too high."}, "notes": ["The indices and the reflectance, at normal incidence, hold well below the gap and above the vibrations, and the polarisability is by Clausius and Mossotti's relation. A single permittivity is a mean over directions, and the single index and the reflectance follow from the mean electronic permittivity. The principal indices are listed lowest first, and the birefringence is their spread.", "Tensors have x along a and y in the plane of a and b, and a Born tensor is that of the atom at its site's listed position, with a row for each direction of the field. An element's sites are numbered in the structure's order.", "The structure's stability wasn't tested in HSE06.", "The remaining notes are on the crystal's structure and ground state.", "In our tests on oxides, the gap in r²SCAN with a U missed measured ones by 0.5 eV on average, and was about as often too wide as too narrow.", "r²SCAN+U can choose the wrong magnetic order, or give one to a crystal that really has none."], "values": {"electronic_permittivity": 3.16, "refractive_index": 1.78, "principal_refractive_indices": [1.768, 1.768, 1.798], "birefringence": 0.03, "reflectance_below_the_gap": 0.078, "electronic_polarisability_Å3_per_formula_unit": 23.6, "electronic_permittivity_tensor": [[3.12, 0, 0], [0, 3.12, 0], [0, 0, 3.23]], "born_charges_e": [{"site": "Sr", "mean": 2.64, "tensor": [[2.35, 0.1, 0], [-0.1, 2.35, 0], [0, 0, 3.23]]}, {"site": "Fe", "mean": 4.07, "tensor": [[4.0, -0.02, 0], [0.02, 4.0, 0], [0, 0, 4.21]]}, {"site": "Ti", "mean": 5.83, "tensor": [[5.69, 0.1, 0], [-0.1, 5.69, 0], [0, 0, 6.1]]}, {"site": "P", "mean": 4.32, "tensor": [[4.47, -0.26, 0.39], [-0.42, 4.45, -0.24], [0.8, 0.05, 4.05]]}, {"site": "O1", "mean": -2.31, "tensor": [[-1.45, 0.81, 0.3], [0.98, -3.42, -0.88], [0.46, -1.04, -2.05]]}, {"site": "O2", "mean": -1.91, "tensor": [[-1.48, 0.51, 0.59], [0.54, -2.05, -0.87], [0.51, -0.83, -2.19]]}, {"site": "O3", "mean": -2.23, "tensor": [[-1.45, -0.74, -0.78], [-0.82, -2.66, -1.53], [-0.76, -1.41, -2.56]]}, {"site": "O4", "mean": -2.06, "tensor": [[-1.43, -0.65, -0.21], [-0.75, -3.01, -0.41], [-0.35, -0.57, -1.76]]}]}, "structure": {"cell": {"a": 8.515, "c": 22.605}, "sites": [["Sr", "6a", 0, 0, 0.0006], ["Fe", "6a", 0, 0, 0.1483], ["Ti", "6a", 0, 0, 0.3493], ["P", "18b", -0.0011, 0.2881, 0.2478], ["O", "18b", 0.0386, 0.1935, 0.908], ["O", "18b", 0.0365, 0.2111, 0.1927], ["O", "18b", 0.1616, 0.4649, 0.9706], ["O", "18b", 0.1578, 0.4798, 0.2557]], "relaxed_in": "r²SCAN+U (U = 2.5 eV on Fe and 1.4 eV on Ti)", "starting_structure": "a calculated one from the Materials Project"}, "ground_state": {"method": "r²SCAN+U", "program": "dft", "energy_above_hull_meV_per_atom": 4, "magnetic_order": "antiferromagnetic"}, "run_times": {"this_property": ["HSE06 single point (36 atoms, 2×2×2 k-mesh, spin-polarised): 48 s on 16 vCPUs (Intel Xeon).", "HSE06 DFPT permittivity and Born charges with their ground state (36 atoms, 2×2×2 k-mesh, further k-points of its own for the field's response, spin-polarised): 4.2 min on 32 vCPUs (Intel Xeon).", "Together these used 2.5 vCPU-hours."]}}